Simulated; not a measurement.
{"formula": "KCaBiCl6", "space_group": "P-31c", "property": "relaxed structure and formation energy", "method": {"name": "r²SCAN+rVV10", "program": "dft"}, "notes": ["A learned potential took the relaxation's first steps, and DFT finished it. No distortion of lower symmetry was looked for, except any that an order of spins or orbitals brings, so the crystal may be unstable against one.", "The values with spin–orbit coupling rest on a further run, with no atom moved. All the others leave it out. In our tests on four compounds of Pb, formation energies lay 0.12 eV per atom below measured enthalpies on average without the coupling, and 0.03 below with it.", "The hull is built from a list of measured and predicted phases of these elements, in the same method. Most of those were relaxed by a learned potential and then loosely by DFT, which in a few left the potential's cell as it was.", "Without spin–orbit coupling, which lowers free atoms of Tl, Pb, Bi and Po, the cohesive energy is too high.", "The formation energy is relative to bcc K, fcc Ca, rhombohedral Bi and Cl₂ molecules.", "Our list of phases has no other structure of this formula, so none was compared.", "Without spin–orbit coupling, the gap in r²SCAN+rVV10 of a compound of Pb, Bi or Po can be far wider than the real one, as it is in PbTe and Bi₂Te₃.", "With spin–orbit coupling a gap in r²SCAN+rVV10 is usually too narrow, so it needn't be nearer the real one than the gap without."], "values": {"formation_energy_eV_per_atom": -2.004, "energy_above_hull_meV_per_atom": 21, "cohesive_energy_eV_per_atom": 3.51, "band_gap_eV": 4.65, "gap_is_direct": false, "least_direct_gap_eV": 4.75, "density_g_per_cm3": 2.96, "volume_Å3_per_atom": 31.2, "magnetic_order": "none", "formation_energy_with_spin_orbit_eV_per_atom": -1.953, "band_gap_with_spin_orbit_eV": 3.49, "least_direct_gap_with_spin_orbit_eV": 3.51, "dimensions_of_bonding": 3, "is_polar": false, "nearest_neighbours_Å": {"Bi–Cl": 2.72, "Ca–Cl": 2.73, "K–Cl": 3.1}, "neighbours": {"K": "6 Cl at 3.10 Å [KCl₆ octahedron]", "Ca": "6 Cl at 2.73 Å [CaCl₆ octahedron, angles 82 to 95°]", "Bi": "6 Cl at 2.72 Å [BiCl₆ octahedron, angles 83 to 95°]", "Cl": "1 Bi at 2.72 Å, 1 Ca at 2.73 Å and 1 K at 3.10 Å"}, "lowest_mixture_of_other_formulas": [{"formula": "K2BiCl5", "space_group": "Pnma", "share_of_atoms": 0.444, "formation_energy_eV_per_atom": -1.835, "structure_is_from": "Alexandria"}, {"formula": "CaCl2", "space_group": "Pbca", "share_of_atoms": 0.333, "formation_energy_eV_per_atom": -2.808, "structure_is_by_analogy": true}, {"formula": "BiCl3", "space_group": "Cmc2_1", "share_of_atoms": 0.222, "formation_energy_eV_per_atom": -1.23, "structure_is_from": "our own calculations"}], "energy_above_that_mixture_meV_per_atom": 21}, "structure": {"cell": {"a": 7.09, "c": 12.901}, "sites": [["K", "2b", 0, 0, 0], ["Ca", "2c", "1/3", "2/3", 0.25], ["Bi", "2d", "2/3", "1/3", 0.25], ["Cl", "12i", 0.0012, 0.3663, 0.6316]], "relaxed_in": "r²SCAN+rVV10", "before_relaxation": {"source": "a calculated one from the Alexandria database", "space_group": "P-31c", "cell": {"a": 7.176, "c": 13.708}, "sites": [["K", "2b", 0, 0, 0], ["Ca", "2c", "1/3", "2/3", 0.25], ["Bi", "2d", "2/3", "1/3", 0.25], ["Cl", "12i", 0.0021, 0.3676, 0.6377]]}}, "notes_on_the_results": {"notes": ["Through its 6 Cl, Ca shares edges with 3 Bi. Through its 6 Cl, Bi shares edges with 3 Ca. That count leaves out K.", "The CaCl₂ in the mixture lies 10 meV per atom below a measured form, which is in space group Pnnm (COD 1011280).", "The relaxed crystal is itself among the listed phases, one from Alexandria.", "No moments survive from a start with parallel spins.", "The band gap is indirect, from a point near k = (0.39, 0, 0) to Γ. The least direct gap lies at Γ. Here k is in the reciprocal axes of the conventional cell."], "on_the_method": {"known_error": "On compounds with a large volume per atom in our tests, it missed measured formation enthalpies by 0.06 eV per atom and volumes by 1.7% on average. Its competing phases and elements may have used any of our builds. Put on one zero, their energies agreed within 0.13 meV per atom in nine of ten, but about one magnetic run in fifty ended in another state."}}, "run_times": {"relaxation_and_ground_state": ["The learned potential PET-MAD, first guess at the structure, which DFT may not use (18 atoms): 18 s on 4 vCPUs (Intel Xeon).", "r²SCAN+rVV10 single point, 3 runs (18 atoms): from 13 s (12 k-points) to 34 s (75 k-points) on 4 vCPUs (Intel Xeon), summing to 72 s.", "r²SCAN+rVV10 relaxation (18 atoms, 32 k-points, 6 steps): 68 s on 4 vCPUs (Intel Xeon).", "r²SCAN+rVV10 single point with band energies, 2 runs (18 atoms, 32 k-points): 20 s (bands at 15 k-points) and 26 s (bands at 25 k-points) on 4 vCPUs (Intel Xeon 6975P-C).", "r²SCAN+rVV10+SOC single point with band energies (18 atoms, 12 k-points, bands at 9 k-points): 3 s on one H100 GPU.", "r²SCAN+rVV10+SOC single point with band energies (18 atoms, 12 k-points, with a search for the band edges over many further k-points): 53 s on 16 vCPUs (AMD EPYC).", "Together these used 28 vCPU-minutes and 3 s of an H100."]}}